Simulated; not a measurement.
{"formula": "Ba2LaF6", "space_group": "Immm", "property": "a calculation that gave no result", "of": {"calculation": "magnetocrystalline anisotropy", "settings": {"functional": "r2SCAN", "self-consistent": false}}, "method": {"name": "magnetocrystalline anisotropy, for the crystal as relaxed in r²SCAN", "program": "dft"}, "notes": ["The remaining notes are on the crystal's structure and ground state.", "r²SCAN can choose the wrong magnetic order, or give one to a crystal that really has none."], "caution": "The crystal's structure or ground state is in some doubt; see the notes after the results.", "structure": {"cell": {"a": 4.219, "b": 6.286, "c": 12.731}, "sites": [["Ba", "4i", 0, 0, 0.3445], ["La", "2a", 0, 0, 0], ["F", "4h", 0, 0.2972, 0.5], ["F", "8l", 0, 0.219, 0.1639]], "relaxed_in": "r²SCAN", "starting_structure": "a calculated one from the Alexandria database"}, "ground_state": {"method": "r²SCAN", "program": "dft", "energy_above_hull_meV_per_atom": 73, "magnetic_order": "ferromagnetic", "kind_of_order_is_decided_in_this_method": false}, "notes_on_the_results": {"notes": ["The anisotropy is not settled, since in r²SCAN the moments shrink to 0.10 μB or less, from 0.10 in the ground state.", "The remaining notes are on the crystal's structure and ground state.", "The magnetic order is undecided, since a rougher run with opposed spins, which are slight within the atomic spheres, ended near or below parallel spins and wasn't followed up.", "In r²SCAN, a gap as narrow as this crystal's is often half the real one, or less."]}, "run_times": {"this_calculation": ["r²SCAN single point with force-theorem magnetic anisotropy, stopped by an error (9 atoms, 135 k-points, spin-polarised): 21 s on 16 vCPUs (AMD EPYC).", "r²SCAN single point (9 atoms, 135 k-points, spin-polarised): 28 s on 4 vCPUs (AMD EPYC).", "Together these used 7.5 vCPU-minutes."]}}